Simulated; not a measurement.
{"material": "amorphous Hf₃₃Ta₃₀Al₂₇La₁₀ oxide", "family": "amorphous high-κ oxides", "design": {"base": "Hf", "second": "La", "second_percent": 10, "third": "Ta", "third_percent": 30, "fourth": "Al", "fourth_percent": 27, "nitrogen": 0}, "nominal_atomic_percent": {"Al": 9.11, "Hf": 11.13, "La": 3.37, "O": 66.27, "Ta": 10.12}, "method": "One cell of this glass, which learned potentials quenched from the melt and DFT then relaxed. One cell's values scatter about the glass's. Springs kept the hot anions from pairing. So fast a quench leaves more disorder than a real glass has, and the composition may really crystallise or unmix. VASP then calculated the cells in r²SCAN+rVV10 at one k-point, without spin. A cell counts as relaxed if no force is over 0.15 eV/Å. A learned potential proposes how the ions follow a strain or a field, and directions in which it slides are pinned. That can leave one cell's modulus a fifth too high. The moduli are Voigt's averages, an upper bound. Neighbours are counted within 1.32 times the cation's usual distance to its three nearest anions, and their means are over the cations. The mean bond length averages each kind of bond's median. The formation energy is from the elements' crystals and molecules, whose runs had their own cutoff and k-meshes, with no correction. The electrons' responses are plain r²SCAN's. The spectrum is of independent electrons on a finer mesh, with the empty bands raised by HSE06's shift. Tauc's line is fitted where α is 30,000 to 200,000 per cm, and no gap is given where it ends well below the cells' lowest transitions. The index is at 633 nm, from ε∞ in a finite field, with that spectrum's dispersion.", "check_against_measurements": {"summary": "Against measurements on dense films and bulk glasses of oxides and oxynitrides, this method's mean error, and its root-mean-square error in a change, were: density 1% low and 5% (45 cases); Young's modulus 18% low and 21% (29 cases); index 1% high and 3% (34 cases); dielectric constant κ 3% low and 37% (76 cases); Tauc gap 13% low and 23% (31 cases, and 1 with no value). Over amorphous materials of all sorts, they were 1% high and 2% for 50 bond lengths, and 1% high and 13% for 53 coordination numbers. No formation energy or thermal conductivity was compared.", "properties": {"density": {"bar": "met", "least_change_taken_as_resolved": "12%"}, "Young's modulus": {"bar": "missed, with an error in a change of 21% (23% among films), against a bar of 11% and 64% for predicting no change", "least_change_taken_as_resolved": "26%"}, "refractive index": {"bar": "missed, with an error in a change of 4.1% among films, against a bar of 3.5% and 19% for predicting no change", "least_change_taken_as_resolved": "7%"}, "dielectric constant κ": {"bar": "missed, with an error in a change of 37% (45% among films), against a bar of 15% and 90% for predicting no change", "least_change_taken_as_resolved": "57%"}, "Tauc gap": {"bar": "missed, with an error in a change of 23%, against a bar of 9% and 39% for predicting no change", "least_change_taken_as_resolved": "26%"}, "mean bond length": {"bar": "missed, with an error in a change of 2.7% among films, against a bar of 2% and 22% for predicting no change", "least_change_taken_as_resolved": "4%"}, "mean coordination number": {"bar": "missed, with an error in a change of 13% (15% among films), against a bar of 10% and 69% for predicting no change", "least_change_taken_as_resolved": "17%"}}}, "atoms_in_the_cell": {"Al": 9, "Hf": 11, "La": 3, "O": 65, "Ta": 10}, "density_g_per_cm3": 7.503, "youngs_modulus_gpa": 139.196, "mean_coordination": 6.03, "mean_bond_length_angstrom": 2.064, "formation_energy_ev_per_atom": -3.393, "bulk_modulus_gpa": 124.634, "shear_modulus_gpa": 52.972, "failures": [], "structure_from_the_learned_potential": {"cubic_cell_side_angstrom": 10.72, "positions_angstrom": {"Al": [[6.768, 0.492, 4.437], [5.771, 0.235, 7.463], [8.169, 8.947, 2.509], [7.013, 2.985, 5.93], [5.541, 3.171, 3.369], [3.56, 2.351, 8.811], [4.149, 6.033, 1.882], [8.731, 9.665, 8.602], [5.683, 5.829, 4.874]], "Hf": [[2.155, 3.061, 6.319], [6.278, 8.129, 6.914], [2.518, 3.001, 1.282], [2.784, 8.567, 8.221], [8.045, 1.025, 1.868], [1.081, 6.274, 6.316], [9.702, 3.596, 6.937], [7.419, 5.504, 8.433], [3.378, 7.735, 4.43], [10.462, 9.033, 0.194], [2.74, 9.009, 1.031]], "La": [[8.473, 4.283, 2.966], [1.594, 5.804, 9.892], [5.864, 3.602, 0.169]], "O": [[0.887, 4.32, 7.319], [7.8, 8.709, 5.648], [7.313, 5.646, 10.473], [6.336, 7.339, 8.823], [9.087, 10.058, 1.418], [5.267, 7.712, 5.142], [1.509, 4.61, 2.11], [2.648, 7.893, 6.243], [2.534, 1.409, 4.997], [9.881, 5.985, 3.612], [6.454, 1.279, 6.153], [4.379, 5.992, 3.624], [5.097, 7.087, 0.835], [10.09, 10.559, 9.496], [4.721, 9.487, 7.277], [6.344, 1.285, 0.733], [5.807, 3.916, 4.949], [8.536, 0.38, 4.712], [9.7, 2.013, 2.811], [10.467, 7.956, 5.847], [7.738, 7.55, 1.636], [4.008, 10.637, 1.556], [8.642, 3.185, 5.205], [8.06, 6.821, 7.048], [9.267, 8.466, 3.761], [1.141, 10.012, 1.226], [6.211, 4.354, 2.271], [8.411, 2.649, 0.528], [9.951, 2.303, 8.664], [6.895, 2.001, 3.377], [3.1, 4.136, 9.131], [7.034, 10.211, 2.909], [5.681, 4.463, 8.812], [2.932, 9.411, 3.413], [3.787, 4.573, 0.994], [5.048, 1.125, 8.819], [0.946, 3.136, 10.664], [3.688, 9.6, 9.933], [9.408, 4.795, 8.958], [7.381, 6.047, 4.393], [0.435, 10.594, 4.463], [7.654, 3.724, 7.406], [4.045, 3.029, 7.149], [2.663, 7.098, 1.902], [1.546, 10.058, 7.871], [0.949, 3.475, 4.602], [2.003, 1.836, 8.103], [4.992, 0.24, 4.372], [5.664, 5.899, 6.722], [3.606, 6.631, 8.634], [2.933, 5.103, 6.195], [9.673, 10.237, 7.14], [9.876, 5.485, 6.057], [0.08, 7.319, 1.238], [3.693, 2.003, 10.608], [1.115, 7.051, 8.093], [6.241, 9.466, 10.701], [7.13, 9.935, 7.974], [1.609, 6.657, 4.247], [0.15, 1.827, 6.292], [1.686, 1.602, 2.581], [4.084, 2.394, 2.774], [9.914, 4.818, 1.028], [1.657, 8.235, 10.137], [8.743, 8.368, 9.803]], "Ta": [[4.175, 5.051, 7.747], [8.848, 6.946, 5.239], [0.416, 1.779, 4.01], [3.435, 0.587, 3.535], [9.829, 3.559, 10.387], [0.347, 0.768, 8.006], [0.728, 6.197, 2.595], [9.678, 9.747, 5.241], [5.007, 0.153, 10.636], [6.754, 7.516, 0.036]]}}, "structure_relaxed_by_dft": {"cubic_cell_side_angstrom": 10.659, "positions_angstrom": {"Al": [[6.737, 0.256, 4.56], [5.811, 0.386, 7.466], [7.994, 8.933, 2.465], [7.17, 2.92, 5.473], [5.447, 3.18, 3.34], [3.532, 2.221, 8.846], [4.256, 5.8, 1.912], [8.657, 9.647, 8.652], [5.708, 5.818, 4.827]], "Hf": [[2.144, 2.881, 6.306], [6.204, 8.297, 6.768], [2.337, 2.785, 1.454], [2.742, 8.39, 8.328], [7.98, 1.148, 2.054], [1.236, 6.153, 6.397], [9.747, 3.546, 6.89], [7.444, 5.544, 8.16], [3.402, 7.703, 4.454], [10.374, 9.005, 0.327], [2.7, 8.929, 1.118]], "La": [[8.189, 5.157, 1.963], [1.745, 5.562, 9.942], [5.593, 3.549, 10.652]], "O": [[0.991, 4.248, 7.465], [7.389, 9.506, 5.585], [7.296, 5.629, 10.33], [6.357, 7.361, 8.666], [9.007, 10.046, 1.486], [5.333, 7.749, 5.007], [1.362, 4.451, 2.138], [2.734, 7.769, 6.302], [2.669, 1.205, 5.303], [9.868, 5.77, 3.497], [6.553, 1.351, 6.134], [4.337, 5.97, 3.668], [5.101, 6.894, 0.775], [10.008, 10.503, 9.524], [4.723, 9.578, 7.227], [6.291, 1.344, 0.814], [5.772, 3.963, 4.883], [8.699, 0.507, 4.224], [9.64, 2.252, 2.536], [10.386, 7.931, 5.704], [7.703, 7.475, 1.579], [3.993, 10.519, 1.653], [8.973, 2.858, 5.083], [7.998, 7.021, 6.708], [8.885, 8.332, 3.856], [1.197, 10.111, 1.037], [5.877, 4.431, 2.15], [8.261, 2.924, 0.519], [9.781, 2.244, 8.593], [6.826, 2.072, 3.573], [3.436, 3.997, 9.211], [6.883, 10.188, 2.872], [5.907, 4.318, 8.548], [2.786, 9.289, 3.398], [3.564, 4.432, 1.04], [5.058, 1.178, 8.888], [0.889, 2.942, 10.627], [3.711, 9.443, 9.961], [9.254, 4.684, 8.7], [7.364, 6.008, 4.205], [0.338, 10.559, 4.574], [7.73, 4.017, 6.798], [4.021, 2.904, 7.156], [2.697, 6.915, 1.898], [1.513, 9.872, 7.888], [0.899, 3.344, 4.727], [1.97, 1.758, 8.211], [4.937, 0.151, 4.402], [5.639, 5.964, 6.649], [3.637, 6.436, 8.556], [2.971, 4.952, 6.134], [9.56, 10.151, 7.138], [10.008, 5.412, 6.008], [0.093, 7.532, 1.644], [3.572, 1.834, 0.004], [1.123, 6.975, 8.139], [6.241, 9.4, 0.116], [7.067, 10.008, 8.144], [1.652, 6.556, 4.331], [0.205, 1.719, 6.4], [1.565, 1.538, 2.864], [3.979, 2.332, 2.887], [10.086, 5.083, 0.476], [1.656, 8.035, 10.212], [8.703, 8.288, 9.783]], "Ta": [[4.277, 4.88, 7.606], [8.956, 6.677, 5.043], [10.535, 1.824, 4.137], [3.31, 0.56, 3.692], [9.763, 3.473, 10.188], [0.375, 0.673, 8.053], [0.899, 6.144, 2.653], [9.507, 9.66, 5.258], [4.956, 0.161, 0.053], [6.669, 7.526, 10.563]]}}, "run_times": ["melt and quench on the learned potential PET-MAD-S 1.6 (with VASP's single points, to correct its pressure), 6 runs (98 to 103 atoms): 5,020 to 6,305 s each on 4 vCPUs (AMD EPYC).", "r²SCAN+rVV10 relaxation in VASP, 6 runs (98 to 103 atoms): 268 to 1,763 s each on 16 vCPUs (AMD EPYC, Intel Xeon).", "r²SCAN response to a field in VASP, 4 runs (98 atoms): 2,734 to 3,193 s each on 16 vCPUs (AMD EPYC).", "r²SCAN response to a field in VASP (again, by damped steps, as the Born charges had missed their sum rule) (98 atoms): 1,782 s on 16 vCPUs (Intel Xeon).", "r²SCAN+rVV10 force constants in VASP, 4 runs (98 atoms): 618 to 2,576 s each on 16 vCPUs (AMD EPYC).", "r²SCAN+rVV10 elastic constants in VASP, 6 runs (98 to 103 atoms): 982 to 2,451 s each on 16 vCPUs (AMD EPYC, Intel Xeon).", "HSE06 levels in VASP, 4 runs (98 atoms): 178 to 370 s each on 16 vCPUs (AMD EPYC, Intel Xeon).", "r²SCAN optical spectrum in VASP, 4 runs (98 atoms): 680 to 1,467 s each on 16 vCPUs (AMD EPYC, Intel Xeon)."]}